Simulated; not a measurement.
{"material": "amorphous SiO₂/largely crystalline HfO₂ with an oxide layer of 75% Al and 25% Gd", "family": "dipole layers between amorphous silica and largely crystalline hafnia", "design": {"dopant": "Al", "codopant": "Gd", "share": 25}, "added_cations_1e14_per_cm2": {"Al": 5.44, "Gd": 1.81}, "method": "Learned potentials made this structure. NEP89 quenched the two films, and PET-MAD relaxed them, and then, with every mass set to 25 u, melted the middle of the stack at 5000 K, held it at 3200 K for 4.5 ps, cooled it to 1400 K in 9 ps and then to 100 K, and relaxed it. r²SCAN in VASP at 420 eV (PAW, Γ point, dipole correction) then relaxed it for up to 12 steps, towards 0.12 eV/Å. Atoms tagged 0 stayed where the potentials put them, and those tagged 2 moved as one body. A threshold shift is the vacuum step of a blank, which is the same stack with a layer of HfO₂, less this stack's. The learned potential is poor for open 4f shells, so it melted Y in place of Gd, and only the DFT relaxation tells the two apart. There Gd is trivalent, with its 4f electrons held in the core, so their levels are left out of the gap. Our DFT code has no PAW file of Eu, Gd or Yb with 4f in the core, so VASP calculated these cells. The undoped ones are our DFT code's.", "check_against_measurements": "This method missed its check: for six elements, differences between mean shifts were 0.32 V off, where 0.25 was allowed and predicting no change gives 0.44. That supports a large change's direction, and not its size. The other quantities are unchecked. Measured with Al alone, in other stacks: +40 mV for each 10¹⁴/cm² (Suarez-Segovia et al., IEEE Electron Device Letters), and +0.12 V for 0.56 nm of its oxide (Zheng et al., IEEE Transactions on Electron Devices, 2022). Measured with Gd alone, in other stacks: about −0.35 V from a cap of unknown dose, though +0.11 V without the gate's silicon overlayer (Caraveo-Frescas et al., Applied Physics Letters, 2012).", "limits": "There is no silicon channel, gate metal or fixed charge, and the layer was put at the interface by hand. The potentials have no explicit long-range electrostatics. PET-MAD's energies favour large dipoles more than r²SCAN's do, so it probably exaggerates differences between layers. The slab's free faces can set its gap. The melt's height is fixed by an assumed volume for each oxide, which the added thickness mostly repeats.", "note": "This is one small glass. Its step scatters from glass to glass by 0.6 to 1.2 V, depending on the layer, so only the mean of many is a prediction. A state's shares are of its weight inside VASP's PAW spheres, and another division would give other shares.", "zero_of_the_shifts": "The blank only adds HfO₂ to HfO₂, which should shift nothing, yet its vacuum step lies 0.26 ± 0.05 V from that of the stack with no layer, for an unknown cause. So the zero of these shifts is unsure by about that much, and those from the blank were mostly more negative than the measured ones. This layer's mean shift is negative from the blank and positive from the stack with no layer, so the calculation doesn't show which way it moves a threshold.", "threshold_shift_of_all_cells_V": {"mean": -0.094, "standard_error": 0.076, "cells": 127, "mean_from_the_stack_with_no_layer": 0.171}, "r2SCAN": {"vacuum_step_hafnia_less_silica_eV": -1.125, "slab_gap_eV": 4.129, "highest_filled_state_shares": {"O": 0.94, "Si": 0.0, "Hf": 0.05, "Al": 0.0, "Gd": 0.0}, "lowest_empty_state_shares": {"O": 0.16, "Si": 0.0, "Hf": 0.84, "Al": 0.0, "Gd": 0.0}, "threshold_shift_V": -0.77, "largest_force_left_eV_per_angstrom": 0.105, "dopants": {"Al": {"effective_coordination_number": 4.14, "oxygen_bond_angstrom": 1.798, "share_of_its_oxygens_on_Si": 0.29, "share_of_its_oxygens_on_Hf": 0.71}, "Gd": {"effective_coordination_number": 5.03, "oxygen_bond_angstrom": 2.273, "share_of_its_oxygens_on_Si": 0.73, "share_of_its_oxygens_on_Hf": 0.27}}, "Si_O_Si_bridges": 41, "oxygens_on_one_Si": 14, "O_O_bonds": 0}, "structure_from_the_learned_potentials": {"cell_angstrom": [10.5, 10.5, 29.0], "elements": "O O O O Si Si O Si Si Si Si O O Si O O O O Si O O O Si O O O Si Si O Si Si Si Si O O O O Si O O O Si O Si O O O O Si O O O O O O Si Si O Si O O O O O Si O O O O Si O O Hf O O O O O O O O O O O O O O Hf O Hf O Hf O O Hf O O O O O Hf Hf O Hf O O O O O Hf O Hf Hf Hf O Hf O Hf O Hf O O O O O O Hf Hf Hf O Hf O O O Hf Hf Hf O O O O Hf Hf O Al Al Gd Gd Al Al O O Al O O O O Al O O O O O O", "tags": "11100110101111110100100100100100010101110111101110000011010011101010010111211112112221122211221212112121222222211222121212121112221211212112111211111111111111111111", "positions_angstrom": [[1.457, 3.316, 10.863], [0.272, 6.744, 13.224], [2.051, 4.455, 14.923], [1.158, 9.436, 7.431], [10.282, 9.322, 8.237], [6.823, 7.495, 12.306], [4.871, 8.713, 15.566], [3.871, 9.848, 6.745], [0.783, 3.435, 15.021], [7.702, 5.45, 6.697], [4.383, 0.023, 9.51], [3.933, 7.466, 10.717], [1.064, 5.974, 10.882], [9.47, 7.673, 13.292], [1.81, 8.283, 11.819], [9.794, 4.121, 15.118], [6.388, 6.367, 6.498], [0.682, 0.542, 11.799], [8.786, 3.986, 9.09], [4.925, 8.612, 6.575], [10.244, 4.504, 9.331], [4.45, 1.598, 9.067], [5.206, 7.167, 7.258], [8.583, 10.347, 10.785], [5.641, 7.363, 8.823], [8.546, 9.056, 5.657], [3.242, 4.72, 13.806], [4.771, 2.083, 7.554], [7.656, 3.997, 5.962], [1.192, 4.64, 10.004], [1.164, 9.407, 5.819], [3.706, 4.853, 8.153], [9.131, 0.048, 6.06], [4.694, 5.071, 9.472], [3.899, 6.18, 7.218], [7.9, 3.572, 10.411], [9.299, 10.493, 7.69], [7.899, 2.71, 11.794], [6.584, 9.101, 11.968], [2.748, 5.987, 12.907], [9.624, 7.906, 7.777], [10.104, 9.957, 11.243], [3.53, 3.43, 12.924], [6.985, 10.346, 11.01], [5.99, 10.203, 9.728], [0.422, 7.996, 5.411], [3.656, 10.118, 10.913], [6.217, 6.446, 11.231], [5.103, 6.53, 10.087], [3.931, 3.467, 7.322], [6.352, 2.299, 7.421], [4.395, 0.877, 6.51], [0.125, 0.099, 5.354], [2.744, 9.601, 5.561], [7.298, 3.318, 13.185], [3.38, 8.672, 11.645], [9.46, 7.758, 6.141], [9.896, 9.222, 12.774], [7.792, 2.586, 6.768], [8.871, 6.288, 5.921], [9.392, 2.295, 12.036], [6.785, 1.392, 11.645], [10.461, 9.84, 16.203], [8.246, 1.367, 5.778], [3.905, 9.54, 14.526], [8.867, 2.793, 7.979], [0.522, 2.689, 19.397], [2.251, 5.004, 8.852], [7.91, 5.144, 8.302], [1.51, 6.719, 12.209], [3.472, 9.816, 8.333], [0.11, 9.321, 9.836], [2.186, 2.826, 17.917], [8.419, 5.824, 19.993], [1.522, 9.494, 23.643], [5.836, 5.233, 19.047], [0.701, 6.355, 16.099], [6.318, 7.2, 13.774], [9.188, 4.612, 17.91], [6.764, 5.996, 23.646], [2.667, 9.687, 20.073], [5.801, 1.355, 19.237], [1.836, 7.743, 21.827], [9.58, 9.499, 23.594], [9.576, 6.003, 23.601], [2.342, 9.685, 15.143], [2.049, 8.008, 17.602], [5.617, 0.746, 23.215], [4.367, 4.253, 21.634], [8.209, 5.999, 22.124], [4.879, 8.958, 18.733], [4.828, 6.835, 18.647], [4.366, 0.746, 21.628], [7.092, 4.248, 21.831], [7.829, 3.189, 15.286], [7.091, 0.747, 21.83], [3.169, 6.438, 19.817], [4.322, 6.006, 23.592], [1.976, 0.397, 17.914], [1.631, 4.75, 18.112], [5.62, 4.247, 23.218], [7.666, 0.73, 19.258], [7.09, 7.748, 21.833], [7.418, 4.158, 18.86], [1.84, 0.746, 21.826], [9.619, 0.747, 21.64], [9.578, 2.497, 23.595], [6.765, 9.498, 23.646], [1.837, 4.25, 21.821], [2.954, 9.495, 22.11], [4.323, 9.498, 23.583], [9.304, 6.17, 16.168], [4.099, 0.398, 19.052], [0.374, 0.745, 23.221], [9.618, 4.25, 21.641], [5.616, 7.747, 23.219], [4.33, 0.482, 14.039], [0.375, 4.246, 23.222], [9.011, 7.474, 17.605], [0.372, 7.744, 23.225], [7.997, 9.411, 20.021], [1.521, 5.992, 23.645], [1.089, 2.418, 16.248], [1.521, 2.499, 23.638], [7.333, 5.19, 15.749], [8.131, 2.642, 19.997], [0.839, 0.655, 19.664], [2.957, 5.997, 22.113], [8.207, 9.498, 22.122], [4.324, 2.498, 23.582], [10.387, 4.589, 19.505], [6.765, 2.497, 23.642], [9.555, 0.784, 18.405], [6.249, 7.483, 17.221], [8.209, 2.497, 22.121], [9.128, 7.764, 19.48], [2.956, 2.499, 22.108], [7.122, 2.79, 17.369], [8.93, 1.365, 15.375], [9.619, 7.744, 21.64], [0.371, 6.533, 19.643], [1.827, 7.895, 19.587], [5.68, 6.506, 15.483], [4.366, 7.746, 21.63], [0.616, 2.314, 11.95], [1.607, 9.531, 16.769], [5.176, 2.196, 13.277], [0.337, 0.347, 14.302], [5.488, 2.025, 16.917], [2.125, 6.154, 17.024], [0.187, 9.182, 19.578], [8.417, 7.228, 12.164], [5.776, 9.285, 17.109], [4.564, 5.136, 14.605], [3.909, 6.239, 16.963], [0.893, 2.432, 13.707], [2.796, 1.891, 19.761], [9.048, 0.245, 16.78], [3.911, 8.632, 13.158], [7.403, 10.237, 17.35], [4.828, 0.369, 17.08], [8.925, 7.604, 14.778], [5.984, 2.368, 15.247], [4.04, 2.86, 17.419]]}, "structure_after_r2SCAN": {"cell_angstrom": [10.5, 10.5, 29.0], "elements": "O O O O Si Si O Si Si Si Si O O Si O O O O Si O O O Si O O O Si Si O Si Si Si Si O O O O Si O O O Si O Si O O O O Si O O O O O O Si Si O Si O O O O O Si O O O O Si O O Hf O O O O O O O O O O O O O O Hf O Hf O Hf O O Hf O O O O O Hf Hf O Hf O O O O O Hf O Hf Hf Hf O Hf O Hf O Hf O O O O O O Hf Hf Hf O Hf O O O Hf Hf Hf O O O O Hf Hf O Al Al Gd Gd Al Al O O Al O O O O Al O O O O O O", "tags": "11100110101111110100100100100100010101110111101110000011010011101010010111211112112221122211221212112121222222211222121212121112221211212112111211111111111111111111", "positions_angstrom": [[1.498, 3.152, 10.682], [0.29, 6.725, 13.217], [2.153, 4.456, 14.909], [1.158, 9.436, 7.431], [10.282, 9.322, 8.237], [6.854, 7.48, 12.265], [4.978, 8.759, 15.482], [3.871, 9.848, 6.745], [0.88, 3.436, 14.958], [7.702, 5.45, 6.697], [4.388, 0.025, 9.506], [3.941, 7.437, 10.709], [1.186, 5.791, 11.014], [9.493, 7.662, 13.27], [1.82, 8.245, 11.783], [9.905, 4.14, 15.088], [6.388, 6.367, 6.498], [0.728, 0.495, 11.786], [8.786, 3.986, 9.09], [4.925, 8.612, 6.575], [10.229, 4.532, 9.379], [4.45, 1.598, 9.067], [5.206, 7.167, 7.258], [8.6, 10.308, 10.771], [5.641, 7.363, 8.823], [8.546, 9.056, 5.657], [3.331, 4.752, 13.785], [4.771, 2.083, 7.554], [7.656, 3.997, 5.962], [1.216, 4.564, 9.99], [1.164, 9.407, 5.819], [3.706, 4.853, 8.153], [9.131, 0.048, 6.06], [4.706, 5.058, 9.46], [3.899, 6.18, 7.218], [7.873, 3.571, 10.389], [9.299, 10.493, 7.69], [7.95, 2.69, 11.759], [6.601, 9.078, 11.929], [2.84, 6.111, 13.036], [9.624, 7.906, 7.777], [10.124, 9.931, 11.235], [3.522, 3.508, 12.81], [7.003, 10.34, 10.994], [6.0, 10.216, 9.713], [0.422, 7.996, 5.411], [3.652, 10.102, 10.889], [6.239, 6.418, 11.208], [5.115, 6.513, 10.08], [3.931, 3.467, 7.322], [6.352, 2.299, 7.421], [4.395, 0.877, 6.51], [0.125, 0.099, 5.354], [2.744, 9.601, 5.561], [7.436, 3.311, 13.174], [3.387, 8.659, 11.616], [9.46, 7.758, 6.141], [9.926, 9.202, 12.759], [7.792, 2.586, 6.768], [8.871, 6.288, 5.921], [9.451, 2.26, 11.888], [6.831, 1.382, 11.64], [10.572, 9.83, 16.181], [8.246, 1.367, 5.778], [3.995, 9.587, 14.467], [8.867, 2.793, 7.979], [0.694, 2.697, 19.287], [2.251, 5.004, 8.852], [7.91, 5.144, 8.302], [1.57, 6.695, 12.254], [3.472, 9.816, 8.333], [0.123, 9.303, 9.826], [2.334, 2.817, 17.813], [8.606, 5.855, 19.901], [1.744, 9.523, 23.521], [6.025, 5.326, 18.945], [0.806, 6.392, 16.059], [6.345, 7.176, 13.728], [9.337, 4.637, 17.836], [6.987, 6.025, 23.524], [2.85, 9.7, 19.972], [5.949, 1.421, 19.031], [2.059, 7.773, 21.704], [9.802, 9.528, 23.471], [9.798, 6.032, 23.478], [2.441, 9.718, 15.102], [2.214, 8.023, 17.526], [5.839, 0.776, 23.092], [4.589, 4.283, 21.511], [8.431, 6.029, 22.002], [5.067, 8.991, 18.664], [4.976, 6.888, 18.544], [4.589, 0.776, 21.506], [7.314, 4.278, 21.708], [7.948, 3.188, 15.268], [7.314, 0.777, 21.708], [3.334, 6.47, 19.717], [4.545, 6.035, 23.469], [2.109, 0.425, 17.848], [1.776, 4.747, 18.015], [5.843, 4.277, 23.096], [7.812, 0.764, 19.177], [7.313, 7.777, 21.71], [7.583, 4.215, 18.826], [2.062, 0.776, 21.704], [9.841, 0.777, 21.518], [9.801, 2.527, 23.473], [6.988, 9.527, 23.524], [2.059, 4.279, 21.698], [3.177, 9.525, 21.988], [4.546, 9.528, 23.461], [9.417, 6.172, 16.115], [4.24, 0.409, 18.94], [0.596, 0.775, 23.099], [9.84, 4.279, 21.519], [5.838, 7.776, 23.096], [4.391, 0.536, 13.96], [0.597, 4.276, 23.1], [9.121, 7.485, 17.537], [0.594, 7.774, 23.102], [8.195, 9.445, 19.924], [1.743, 6.022, 23.522], [1.212, 2.387, 16.152], [1.744, 2.529, 23.515], [7.448, 5.199, 15.699], [8.302, 2.659, 19.906], [0.988, 0.685, 19.598], [3.179, 6.027, 21.991], [8.429, 9.527, 22.0], [4.546, 2.528, 23.46], [10.579, 4.608, 19.383], [6.988, 2.527, 23.52], [9.675, 0.805, 18.346], [6.366, 7.509, 17.107], [8.431, 2.527, 21.998], [9.31, 7.796, 19.384], [3.178, 2.528, 21.986], [7.299, 2.865, 17.327], [9.061, 1.379, 15.325], [9.841, 7.774, 21.518], [0.544, 6.553, 19.516], [1.983, 7.916, 19.506], [5.792, 6.456, 15.432], [4.588, 7.775, 21.508], [0.669, 2.264, 11.868], [1.722, 9.543, 16.724], [5.234, 2.319, 13.291], [0.466, 0.357, 14.262], [5.664, 2.03, 16.953], [2.255, 6.166, 16.941], [0.364, 9.21, 19.46], [8.449, 7.214, 12.131], [5.901, 9.314, 17.001], [4.718, 5.021, 14.554], [4.041, 6.251, 16.871], [0.938, 2.48, 13.611], [2.977, 1.915, 19.662], [9.172, 0.256, 16.72], [3.941, 8.668, 13.115], [7.52, 10.276, 17.271], [4.93, 0.38, 16.994], [8.947, 7.595, 14.754], [6.137, 2.345, 15.258], [4.173, 2.876, 17.327]]}, "run_times": ["melt and quench of 2 cells with the learned potential PET-MAD, 64 runs (164 atoms): 2,095 to 5,584 s each on 4 vCPUs (AMD EPYC, Intel Xeon).", "r²SCAN relaxation in VASP, 128 runs (164 atoms): 663 to 18,390 s each on 16 vCPUs (AMD EPYC, Intel Xeon).", "HSE06 single point in VASP, 4 runs (164 atoms): 1,049 to 1,639 s each on 16 vCPUs (AMD EPYC, Intel Xeon)."]}